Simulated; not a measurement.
{"material": "Pm-3m FeNi₃(100) on P6/mmm YB₂(10-11)", "family": "joints between two conductors", "design": {"substrate": "YB2", "film": "FeNi3", "fit": 1}, "method": "One abrupt interface between two stoichiometric slabs in vacuum, at 0 K, with the film strained to the substrate. Indices are on the axes of each space group's standard setting. Each crystal was relaxed beforehand in r²SCAN+rVV10 in VASP. The learned potential PET-MAD ranked its faces and endings, and with D3 chose the arrangement, and but for magnetic metals and some other magnets set the film's thinning and inner displacements and each slab's far face, which DFT holds as they are. r²SCAN+rVV10 in our DFT code (PAW, 480 eV, dipole correction) relaxed up to 6 Å on each side of the interface, and the same atoms of each slab alone, for up to three pairs of endings. The values are those of the pair with the highest work of separation less the cost of its two cuts, which is the potential's less what the bare slabs gain in DFT.", "check_against_measurements": {"summary": "The works were compared with published values for 30 pairs. The 6 pairs of solid elements, whose values rest on estimated surface energies, were 0.27 J/m² off (root mean square), but the 24 of a metal on a carbide, nitride or boride, mostly measured as liquid drops and then raised by 28% (the median by which the solid metals' calculated surface energies exceed their liquids' measured surface tensions), were 1.3 J/m² too high on average, and their differences hardly beat predicting none (1.15 against 1.26 J/m²). The work functions of 41 faces, nearly all of elements, were 0.31 eV off, and 0.11 eV too low on average. Works between other compounds, and the distance, are unchecked. About a fifth of the library was added after this comparison: most of its magnets, ordered alloys and semimetals, every crystal of over 24 atoms, and those with Pr, Nd or a noble gas.", "properties": {"work of separation": {"bar": "missed, with an error in a change of 1.18 J/m², against a bar of 0.45 and 1.44 for predicting no change", "least_change_taken_as_resolved": "1.45 J/m²"}, "contact potential": {"bar": "missed, with an error in a change of 0.41 eV, against a bar of 0.30 and 0.82 for predicting no change", "least_change_taken_as_resolved": "0.45 eV"}}}, "warnings": ["Nothing tests how far the two crystals would react in time, or whether this interface could be grown. Other faces, endings or oxygen contents can give very different values."], "substrate": {"formula": "YB2", "space_group": "P6/mmm", "lattice_lengths_A": [3.296, 3.296, 3.86], "face": "(10-11)", "cells_in_the_ending": 1, "outer_planes_before_relaxing": "B, Y at 0.4 Å, B at 0.8 Å, B at 2.3 Å", "on_the_relaxed_bare_face": "each element's outermost atom lies at a depth of 0.0 Å for Y and 0.0 Å for B", "bare_work_function_eV": 3.35}, "film": {"formula": "FeNi3", "space_group": "Pm-3m", "lattice_lengths_A": [3.505, 3.505, 3.505], "face": "(100)", "cells_in_the_ending": 1, "outer_planes_before_relaxing": "Ni₂, FeNi at 1.8 Å", "on_the_relaxed_bare_face": "each element's outermost atom lies at a depth of 0.0 Å for Ni and 1.7 Å for Fe", "note": "The lattice lengths are the unstrained crystal's, and the bare levels the strained film's.", "bare_work_function_eV": 4.86}, "fit": "4 cells of FeNi₃(100) on 3 of YB₂(10-11), with [001] along [1-10-1], in 47.5 Å² and 118 atoms; the film is strained by −0.2% and −3.1% in the plane and +1.9% along its normal", "values": {"work_of_separation_J_per_m2": 3.71, "shortest_distance_across_A": 2.13, "contact_potential_eV": 1.51}, "standard_errors": {}, "definitions": {"work_of_separation_J_per_m2": "The energy to part the interface into two relaxed slabs, with the film still strained.", "shortest_distance_across_A": "The shortest distance between an atom of the substrate and one of the film.", "contact_potential_eV": "The film's work function less the substrate's, on the bare faces that join."}, "search": ["the learned potential PET-MAD, with D3's dispersion, relaxed 32 placings of 2 pairs of endings, and has a work of separation of 3.82 J/m² for this one", "YB₂ ends, before relaxing and in one cell of its face, in B, Y at 0.4 Å, B at 0.8 Å, B at 2.3 Å", "FeNi₃ ends, before relaxing and in one cell of its face, in Ni₂, FeNi at 1.8 Å", "the potential has no spin, and was given Cr in place of Fe", "in the search, ferromagnetic FeNi₃ kept its bulk's structure throughout"], "other_endings": ["in the same DFT with FeNi₃ ending in FeNi, Ni₂ at 1.8 Å, which ranks 0.34 J/m² behind: contact potential +1.57 eV and work of separation 3.39 J/m², with a bare work function of 4.92 eV for FeNi₃ and Ni–B nearest across (its joined cell's furthest atom, of B, moved 1.39 Å; less sure, for a rearranged joined cell)"], "bonding": "shortest distance across 2.13 Å (Ni–B, the film's atom first); contacts within 1.17 times their covalent radii and 0.7 Å of both atoms' shortest: Ni–B 16.9 per nm² at 2.13–2.26 Å, Ni–Y 16.9 per nm² at 2.55–2.75 Å", "structure": {"cell_A": [[-4.944, -4.801, 0.0], [4.944, -4.801, 0.0], [0.0, 0.0, 40.32]], "symbols": "B Y B B Y B B Y B B Y B B Y B B Y B B Y B B Y B B Y B B Y B B Y B B Y B B Y B B Y B B Y B B Y B B Y B B Y B Fe Ni Ni Ni Fe Ni Ni Ni Fe Ni Ni Ni Fe Ni Ni Ni Fe Ni Ni Ni Fe Ni Ni Ni Fe Ni Ni Ni Fe Ni Ni Ni Fe Ni Ni Ni Fe Ni Ni Ni Fe Ni Ni Ni Fe Ni Ni Ni Fe Ni Ni Ni Fe Ni Ni Ni Fe Ni Ni Ni Fe Ni Ni Ni", "substrate_atoms": 54, "positions_from_the_learned_potential_A": [[-1.65, -1.63, 7.12], [0.0, -3.76, 7.08], [0.0, -1.08, 7.59], [-1.65, -4.65, 9.13], [-1.65, -2.01, 9.57], [-0.0, -4.11, 9.85], [0.0, -2.98, 11.43], [0.0, -0.29, 11.81], [-1.65, -2.41, 12.19], [3.3, -6.08, 13.72], [0.0, -3.39, 14.1], [-0.0, -0.71, 14.48], [-1.64, -4.38, 15.98], [-1.65, -1.72, 16.41], [0.02, -3.84, 16.74], [0.02, -2.67, 18.39], [-1.61, -4.77, 18.57], [-1.62, -2.2, 19.07], [1.65, -1.63, 7.12], [3.3, -3.76, 7.08], [-1.65, -5.88, 7.59], [1.65, -4.65, 9.13], [1.65, -2.01, 9.57], [3.29, -4.11, 9.85], [-1.65, -7.78, 11.43], [-1.65, -5.09, 11.81], [1.65, -2.41, 12.19], [-3.3, -6.08, 13.72], [3.3, -3.39, 14.1], [-1.65, -5.51, 14.48], [1.65, -4.38, 15.98], [1.65, -1.72, 16.41], [3.27, -3.84, 16.75], [-1.67, -7.48, 18.38], [1.64, -4.77, 18.64], [1.64, -2.2, 19.11], [0.0, -6.43, 7.12], [-3.3, -3.76, 7.08], [1.65, -5.88, 7.59], [0.0, -9.45, 9.13], [-0.0, -6.81, 9.57], [-3.3, -4.11, 9.85], [1.65, -7.78, 11.43], [1.65, -5.09, 11.81], [0.0, -7.21, 12.19], [-0.0, -6.08, 13.72], [-3.3, -3.39, 14.1], [1.65, -5.51, 14.48], [-0.0, -9.18, 15.98], [0.0, -6.52, 16.41], [-3.3, -3.84, 16.76], [1.65, -7.5, 18.35], [-0.03, -9.56, 18.56], [-0.03, -7.0, 19.05], [1.61, -2.21, 33.24], [-0.86, -2.21, 33.24], [0.37, -3.41, 31.45], [0.37, -1.01, 31.45], [1.61, -2.21, 29.67], [-0.86, -2.21, 29.67], [0.37, -3.41, 27.88], [0.37, -1.01, 27.88], [1.61, -2.21, 26.1], [-0.86, -2.21, 26.1], [0.37, -3.41, 24.31], [0.37, -1.01, 24.31], [1.61, -2.21, 22.53], [-0.86, -2.21, 22.53], [0.37, -3.41, 20.74], [0.37, -1.01, 20.74], [-0.86, -4.61, 33.24], [-3.34, -4.61, 33.24], [-2.1, -5.81, 31.45], [-2.1, -3.41, 31.45], [-0.86, -4.61, 29.67], [-3.34, -4.61, 29.67], [-2.1, -5.81, 27.88], [-2.1, -3.41, 27.88], [-0.86, -4.61, 26.1], [-3.34, -4.61, 26.1], [-2.1, -5.81, 24.31], [-2.1, -3.41, 24.31], [-0.86, -4.61, 22.53], [-3.34, -4.61, 22.53], [-2.1, -5.81, 20.74], [-2.1, -3.41, 20.74], [4.08, -4.61, 33.24], [1.61, -4.61, 33.24], [2.84, -5.81, 31.45], [2.84, -3.41, 31.45], [4.08, -4.61, 29.67], [1.61, -4.61, 29.67], [2.84, -5.81, 27.88], [2.84, -3.41, 27.88], [4.08, -4.61, 26.1], [1.61, -4.61, 26.1], [2.84, -5.81, 24.31], [2.84, -3.41, 24.31], [4.08, -4.61, 22.53], [1.61, -4.61, 22.53], [2.84, -5.81, 20.74], [2.84, -3.41, 20.74], [1.61, -7.01, 33.24], [-0.86, -7.01, 33.24], [0.37, -8.21, 31.45], [0.37, -5.81, 31.45], [1.61, -7.01, 29.67], [-0.86, -7.01, 29.67], [0.37, -8.21, 27.88], [0.37, -5.81, 27.88], [1.61, -7.01, 26.1], [-0.86, -7.01, 26.1], [0.37, -8.21, 24.31], [0.37, -5.81, 24.31], [1.61, -7.01, 22.53], [-0.86, -7.01, 22.53], [0.37, -8.21, 20.74], [0.37, -5.81, 20.74]], "relaxed_positions_A": [[-1.65, -1.63, 7.12], [0.0, -3.76, 7.08], [0.0, -1.08, 7.59], [-1.65, -4.65, 9.13], [-1.65, -2.01, 9.57], [-0.0, -4.11, 9.85], [0.0, -2.98, 11.43], [0.0, -0.29, 11.81], [-1.65, -2.41, 12.19], [3.3, -6.08, 13.72], [0.0, -3.39, 14.1], [0.0, -0.73, 14.49], [-1.64, -4.42, 15.99], [-1.65, -1.75, 16.43], [0.02, -3.87, 16.74], [0.01, -2.7, 18.33], [-1.6, -4.79, 18.65], [-1.62, -2.21, 19.03], [1.65, -1.63, 7.12], [3.3, -3.76, 7.08], [-1.65, -5.88, 7.59], [1.65, -4.65, 9.13], [1.65, -2.01, 9.57], [3.29, -4.11, 9.85], [-1.65, -7.78, 11.43], [-1.65, -5.09, 11.81], [1.65, -2.41, 12.19], [-3.3, -6.08, 13.72], [3.3, -3.39, 14.1], [-1.65, -5.53, 14.49], [1.65, -4.41, 15.98], [1.65, -1.73, 16.43], [3.28, -3.87, 16.74], [-1.66, -7.51, 18.33], [1.64, -4.81, 18.65], [1.64, -2.21, 19.1], [0.0, -6.43, 7.12], [-3.3, -3.76, 7.08], [1.65, -5.88, 7.59], [0.0, -9.45, 9.13], [-0.0, -6.81, 9.57], [-3.3, -4.11, 9.85], [1.65, -7.78, 11.43], [1.65, -5.09, 11.81], [0.0, -7.21, 12.19], [0.0, -6.08, 13.72], [-3.3, -3.39, 14.1], [1.65, -5.53, 14.49], [-0.0, -9.22, 15.99], [-0.0, -6.55, 16.42], [-3.29, -3.88, 16.77], [1.65, -7.54, 18.33], [-0.04, -9.59, 18.65], [-0.02, -7.01, 19.02], [1.6, -2.18, 33.22], [-0.87, -2.18, 33.22], [0.37, -3.38, 31.44], [0.37, -0.98, 31.44], [1.6, -2.18, 29.65], [-0.87, -2.18, 29.65], [0.37, -3.38, 27.87], [0.37, -0.98, 27.87], [1.6, -2.18, 26.08], [-0.87, -2.18, 26.08], [0.37, -3.4, 24.31], [0.36, -0.98, 24.3], [1.6, -2.25, 22.55], [-0.87, -2.2, 22.56], [0.27, -3.28, 20.48], [0.44, -1.0, 20.94], [-0.87, -4.58, 33.22], [-3.34, -4.58, 33.22], [-2.1, -5.78, 31.44], [-2.1, -3.38, 31.44], [-0.87, -4.58, 29.65], [-3.34, -4.58, 29.65], [-2.1, -5.78, 27.87], [-2.1, -3.38, 27.87], [-0.87, -4.58, 26.08], [-3.34, -4.58, 26.08], [-2.1, -5.78, 24.3], [-2.1, -3.38, 24.32], [-0.86, -4.55, 22.45], [-3.34, -4.55, 22.58], [-2.2, -5.81, 20.91], [-2.17, -3.32, 20.76], [4.08, -4.58, 33.22], [1.6, -4.58, 33.22], [2.84, -5.78, 31.44], [2.84, -3.38, 31.44], [4.08, -4.58, 29.65], [1.6, -4.58, 29.65], [2.84, -5.78, 27.87], [2.84, -3.38, 27.87], [4.08, -4.58, 26.08], [1.6, -4.58, 26.08], [2.84, -5.77, 24.3], [2.84, -3.39, 24.31], [4.06, -4.54, 22.47], [1.6, -4.56, 22.42], [2.95, -5.8, 20.76], [2.95, -3.29, 20.49], [1.6, -6.98, 33.22], [-0.87, -6.98, 33.22], [0.37, -8.18, 31.44], [0.37, -5.78, 31.44], [1.6, -6.98, 29.65], [-0.87, -6.98, 29.65], [0.37, -8.18, 27.87], [0.37, -5.78, 27.87], [1.6, -6.98, 26.08], [-0.87, -6.98, 26.08], [0.36, -8.18, 24.32], [0.37, -5.77, 24.29], [1.61, -6.94, 22.53], [-0.88, -6.98, 22.56], [0.43, -8.12, 20.79], [0.27, -5.8, 20.75]], "largest_force_eV_per_A": 0.034}, "run_times": ["structure search with the learned potential PET-MAD and D3 (118 atoms): 181 s on 16 vCPUs (AMD EPYC).", "r²SCAN+rVV10 relaxation of a slab in our DFT code, 5 runs (54 to 118 atoms): 53 to 731 s each on 16 vCPUs (AMD EPYC, Intel Xeon).", "r²SCAN+rVV10 single point of a slab in our DFT code, 2 runs (118 atoms): 1,190 to 1,319 s each on 60 vCPUs (Intel Xeon).", "r²SCAN+rVV10 single point of a slab in our DFT code, 3 runs (54 to 64 atoms): 23 to 212 s each on 16 vCPUs (AMD EPYC)."]}